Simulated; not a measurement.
{"material": "amorphous Hf₇₄Ti₂₆ oxide", "nominal_atomic_percent": {"Hf": 24.67, "O": 66.67, "Ti": 8.67}, "how_its_cells_were_made": "The learned potential PET-MAD-S 1.6 cooled 6 melts of about 102 atoms (starting temperature 4100 to 4500 K) at 90 to 99 K/ps, with its pressure corrected to DFT's, to 45% of their starting temperature, and then to 300 K in a few ps. VASP, in r²SCAN+rVV10 without spin, then relaxed each glass's atoms and volume at 0 K. Springs kept the hot anions from pairing. So fast a quench leaves more disorder than a real glass has, and the composition may really crystallise or unmix.", "cell": "Number 3 of 6. One cell's values scatter about the glass's.", "atoms_in_the_cell": {"Hf": 25, "O": 66, "Ti": 8}, "structure": {"method": "A learned potential's quench, last relaxed in r²SCAN+rVV10 by our DFT code.", "cubic_cell_side_angstrom": 10.637, "positions_angstrom": {"Hf": [[5.23, 4.19, 2.82], [2.95, 2.79, 0.46], [3.31, 4.09, 7.81], [6.87, 8.93, 7.94], [4.85, 6.84, 5.17], [0.82, 8.72, 9.72], [1.14, 1.42, 8.25], [5.3, 1.19, 8.35], [3.47, 9.38, 3.88], [3.86, 1.53, 5.25], [9.61, 6.19, 9.38], [0.61, 0.62, 4.74], [9.93, 5.62, 3.97], [9.8, 3.41, 6.65], [8.11, 4.0, 0.71], [7.65, 8.89, 4.44], [7.94, 6.14, 6.43], [0.03, 8.75, 2.78], [0.66, 4.95, 1.36], [0.67, 0.85, 1.3], [5.86, 6.17, 10.2], [8.79, 0.82, 9.5], [3.09, 9.58, 7.28], [10.14, 8.93, 6.83], [4.77, 0.54, 1.51]], "O": [[7.76, 5.54, 9.94], [2.64, 10.55, 5.4], [8.52, 7.6, 7.75], [0.96, 6.68, 10.6], [1.54, 8.31, 6.39], [0.46, 6.87, 2.76], [3.57, 7.39, 3.53], [6.08, 5.29, 6.17], [10.04, 4.53, 10.48], [3.37, 5.99, 6.44], [3.42, 1.07, 7.34], [1.19, 3.08, 6.79], [7.29, 0.67, 7.96], [9.27, 7.88, 10.58], [7.41, 9.68, 9.76], [0.21, 1.21, 10.05], [4.17, 6.83, 0.65], [10.12, 0.81, 2.96], [1.94, 10.21, 8.89], [9.51, 1.71, 5.41], [4.11, 8.61, 5.74], [9.04, 0.11, 0.83], [0.75, 4.31, 3.42], [4.24, 5.22, 9.27], [0.7, 9.39, 0.96], [7.82, 2.57, 2.25], [6.2, 4.64, 1.06], [8.94, 7.21, 4.98], [5.75, 1.32, 6.09], [8.78, 4.63, 5.23], [2.51, 2.76, 9.14], [1.82, 5.36, 8.45], [1.07, 2.88, 1.29], [5.7, 6.1, 3.38], [9.21, 5.02, 2.21], [5.84, 8.64, 3.67], [5.81, 3.16, 4.35], [5.22, 3.19, 7.94], [3.4, 4.62, 3.63], [4.44, 2.63, 1.82], [2.65, 0.87, 1.07], [1.6, 9.99, 3.25], [5.0, 9.79, 8.0], [2.03, 2.19, 4.35], [6.03, 7.31, 8.64], [9.97, 9.75, 8.68], [8.62, 8.8, 2.61], [3.76, 3.46, 5.92], [2.58, 4.8, 0.69], [4.43, 0.55, 3.58], [2.71, 7.84, 8.94], [4.76, 1.31, 10.23], [9.23, 5.07, 7.7], [0.55, 0.14, 6.71], [10.21, 9.41, 4.72], [7.66, 2.88, 6.63], [7.92, 2.44, 10.17], [6.6, 7.76, 5.95], [7.57, 0.32, 4.22], [9.78, 2.02, 8.07], [6.57, 7.67, 0.97], [0.81, 5.5, 5.63], [8.19, 9.76, 6.33], [6.68, 10.61, 1.65], [0.23, 7.36, 8.14], [4.12, 9.27, 1.83]], "Ti": [[2.78, 6.3, 9.99], [2.09, 4.05, 4.67], [1.65, 6.53, 6.95], [8.15, 0.88, 2.43], [7.77, 1.06, 5.99], [5.98, 3.44, 6.17], [7.96, 8.91, 0.7], [5.0, 7.62, 2.18]]}}, "density": {"method": "The volume that VASP's r²SCAN+rVV10 gave after the learned potential's quench.", "known_error": "It was 4% from the measured density (root mean square) in 45 oxide glasses and dense films.", "g_per_cm3": 8.14}, "thermal_conductivity": {"method": "Calculated by the harmonic theory of Allen and Feldman, in r²SCAN+rVV10 without spin, by our plane-wave PAW DFT code. That relaxed the cell's atoms again at its volume, to 0.003 eV/Å, and found its force constants by perturbation theory, at 500 eV and Γ. They were interpolated to 4×4×4 wavevectors, with the long-ranged forces of the Born charges. A mode's diffusivity sums its couplings to the others by the heat flux, and we gave that sum's delta function a Gaussian's standard deviation of 1.2 meV, which is four spacings of the lower half of the modes. The modes have Bose–Einstein statistics, and the structure is frozen at every temperature. Anharmonicity, the long free paths of sound waves, any electrons' heat and a film's interfaces are left out.", "known_error": "It usually reads low, and it failed its check on films. For about 55 bulk oxide glasses at room temperature, it gave a median 0.8 of the measured value, and 0.65 to 1.1 for eight in ten. About a quarter of those were measured as diffusivities, which we multiplied by our own heat capacities. For 19 oxide and nitride films the median was 0.8 too, but that range was 0.5 to 1.6, and it predicted the changes between one laboratory's films no better than assuming none. In–Zn and In–Ga–Zn oxides read 0.45 to 0.75, and no oxide of Hf or Zr could be checked. Other temperatures are nearly unchecked, and the cold values can be much lower still, as Si₃N₄'s was at 100 K.", "at_300_k_w_per_m_k": 0.84, "along_x_y_and_z_at_300_k_w_per_m_k": [0.771, 0.841, 0.907], "by_temperature_w_per_m_k": {"100 K": 0.401, "150 K": 0.56, "200 K": 0.683, "250 K": 0.774, "300 K": 0.84, "400 K": 0.923, "500 K": 0.969, "600 K": 0.997}}, "dielectric_response": {"method": "Perturbation theory in r²SCAN+rVV10 by our DFT code, on a shifted 2×2×2 mesh, with the ions' part from the harmonic modes at Γ. One soft mode can dominate that part in a cell.", "known_error": "These weren't themselves checked against measurements. In 356 oxide cells both constants were a median 2% above those of a method in VASP, whose static constant erred by about 25% against measured oxides. That one was 1.6 to 1.8 times too high for five of nine films with much La or Zr, and only 0.4 to 0.6 of the four highest measured constants, those of Nb₂O₅, SrTa₂O₆, LaLuO₃ and a bismuth borate.", "electronic_dielectric_constant": 4.62, "static_dielectric_constant": 20.6, "mean_born_charges_e": {"Hf": 5.11, "O": -2.54, "Ti": 5.01}}, "run_times": ["r²SCAN+rVV10 relaxation, perturbation theory with a field and Allen–Feldman sums in our DFT code (99 atoms): 748 s on 16 vCPUs (AMD EPYC)."]}